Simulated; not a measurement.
{"formula": "Ag2ZnSnS4", "space_group": "I-42m", "property": "Pockels effect", "method": {"name": "r²SCAN perturbation theory for χ⁽²⁾, the Raman tensors, the Born charges and the vibrations at Γ, in a clamped cell at 0 K and at low optical frequency", "program": "The DFT code, with our own scripts for combining those by Veithen, Gonze and Ghosez's formula", "known_error": "The error of these figures isn't known, since our tests against measurement counted no such run."}, "notes": ["The values leave out spin–orbit coupling.", "The remaining notes are on the crystal's structure and ground state.", "A real form can lie above another if it is made at high pressure or temperature. DFT can also misrank two forms, as r²SCAN puts rutile above anatase, and hcp Co above bcc.", "r²SCAN puts Cu's and Ag's filled d levels too high, so such a compound's gap is typically 0.6 to 1.1 eV too narrow, and can close."], "caution": "Some of these results are doubtful; see the notes after them.", "structure": {"cell": {"a": 5.48, "c": 12.211}, "sites": [["Ag", "4d", 0, 0.5, 0.25], ["Zn", "2a", 0, 0, 0], ["Sn", "2b", 0, 0, 0.5], ["S", "8i", 0.2443, 0.2443, 0.1145]], "relaxed_in": "r²SCAN", "starting_structure": "a calculated one from the Materials Project"}, "values": {"largest_r_pm_per_V": null, "largest_n3r_pm_per_V": null, "largest_n3r_over_the_permittivity_along_the_field_pm_per_V": null}, "ground_state": {"method": "r²SCAN", "program": "dft", "energy_above_hull_meV_per_atom": 20, "magnetic_order": "none"}, "notes_on_the_results": {"notes": ["This run failed a check, so its figures are only in these notes, as calculated, and aren't given as values. In r²SCAN the least direct gap is only 0.67 eV, which is too small for us to rely on a response of third order.", "The electrons' response keeps r²SCAN's own gap, which is about 0.7 eV on its k-mesh, though a mesh can miss the band edges. The cell is clamped, as above its acoustic resonances, so the part that a piezoelectric strain adds is left out.", "r in pm/V, with its electrons' and its ions' parts in brackets, and x, y and z along a, b and c: r₄₁ = −2.29 (+0.26, −2.55), r₆₃ = −1.38 (+0.28, −1.65), and symmetry gives the rest.", "The largest coefficient for any polarisation of the light and direction of the field is 2.40 pm/V, for light polarised at θ = 48° from z and φ = 45° from x, and a field at θ = 72° from z and φ = 45° from x. The clamped permittivity along that field is 10.1.", "Of that coefficient, taken as positive, the electrons give −0.30 pm/V and the ions +2.70. The ions' largest parts come from the vibrations at 187 cm⁻¹ (+2.85 pm/V, with its kinetic energy 84% on S and 10% on Ag) and 321 cm⁻¹ (−0.67 pm/V, with 80% on S and 20% on Sn).", "The electrons' refractive index n at low frequency is 2.608 for light polarised across c and 2.667 along it. A field E changes the refractive index n by −n³rE/2.", "The product n³r reaches 43.8 pm/V, for about the same light and field as r.", "The ratio of n³r to the clamped permittivity along the field reaches 4.35 pm/V, for about the same light and field as r.", "The k-points, the basis and the real-space grids leave an error of up to about 7% of the largest entry of χ⁽²⁾ or of the Raman tensors. That is the program's own bound, whose part from the k-points was 2 to 25 times the true error in our tests.", "The remaining notes are on the crystal's structure and ground state.", "The crystal lies 20 meV per atom above another structure of this formula, one from Alexandria in space group I-4."]}, "run_times": {"this_property": ["r²SCAN DFPT Raman tensors and χ⁽²⁾ with their ground state (8 atoms, 5×5×5 k-mesh, 640-point k-mesh for the field's response in a reduced basis): 16 min on 16 vCPUs (AMD EPYC).", "r²SCAN DFPT Γ-point phonons, permittivity and Born charges with their ground state (8 atoms, 200 k-points, 960-point k-mesh for the field's response in a reduced basis): 5.9 min on 16 vCPUs (AMD EPYC).", "Together these used 5.8 vCPU-hours."]}}